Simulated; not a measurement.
{"subject": "a clean grain boundary", "material": "Au (fcc)", "boundary": "Σ3 (77-5)/(-1 -1 11)[1-10] asymmetric tilt boundary", "method": "Plane-wave PAW DFT in our DFT code, at 0 K, without vibrations or spin–orbit coupling. The cell is a periodic bicrystal of 71 atoms, with two equivalent boundaries about 13 Å apart. r²SCAN relaxed its atoms (to 0.01 eV/Å, from a shaken start in place of the program's test for saddles) and its third vector, with the other two held at r²SCAN's bulk lattice. The boundary's energy is the bicrystal's excess over the perfect crystal, on the same k-points in the plane. The work of separation is the energy to part one boundary into two faces in the same repeat, so it has no plastic work and no larger reconstruction. The faces are as the cut leaves them, and may keep part of the boundary. r²SCAN relaxed the faces on a coarser mesh, and their energy is on the bicrystal's. The values in PBEsol and RPBE are single points on r²SCAN's structures, scaled evenly to each method's own bulk volume. The bicrystal's mesh has 80 k-points, a Gaussian smearing of 0.15 eV is extrapolated to none, and the smooth cutoff's middle is 450 eV in r²SCAN, 450 eV in PBEsol and 450 eV in RPBE. The search for lower electronic states was on for these energies.", "search": "Potentials only proposed the structures. 949 trials, many with annealing, varied the grains' slide and the boundary's number of atoms, in repeats of up to 2 coincidence cells. Most ran on the learned potential NEP89, and the learned potential PET-MAD ranked the best. The first two searches, which were independent, ended on the same energy. r²SCAN relaxed 3 candidates, and this is the lowest that ended soundly, or the simplest within 0.003 J/m² plus 0.7% of it. The cut is the weakest that the potential found among 58 flat and wavy ones, with the two weakest compared in r²SCAN.", "lab_check": "This sort missed its lab check, of clean boundaries in metals. The median of three of our higher-energy boundaries stood for a polycrystal. The energies were measured hot, and ours are at 0 K. Works of separation are unchecked.", "our_tests": "These are of samples from all our crystals. Of 62 boundaries searched again, about three times as long and from other seeds, 4 fell by 3 to 5% in energy and no other by over 1%. In 30, grains 1.7 times as thick changed the energy by 1.3% on average (at most 6.5%), and the excess volume by 0.03 Å (10% of its mean). Relaxing 13 again, with no symmetry and the program's own tolerances and test for saddles, left 12 within 0.5%, while one grain of the other transformed. On six, VASP's r²SCAN was within 3% of our DFT code's in the work of separation, and in the energy within 4%, or 0.003 J/m² for a twin of 0.02.", "doubts": ["Some of these results are doubtful; see the notes after them."], "geometry": {"disorientation_deg": 60.0, "lower_grain's_directions": {"x": "[1-10]", "y": "[-5 -5 -14]"}, "r²SCAN_lattice_constants_A": [4.124, 4.124, 4.124], "in_series": ["the misorientation of the (111) twin, on other planes through [1-10], at 62.1° (the plane's inclination to (111))"]}, "boundary_energy_J_m2": {"r²SCAN": 0.28, "PBEsol": 0.388, "RPBE": 0.23}, "work_of_separation_J_m2": {"r²SCAN": 1.6, "PBEsol": 1.83, "RPBE": 0.9}, "agreement": "The methods agree on the sign of the boundary's energy, and span 56% of r²SCAN's value. The methods agree on the sign of the work of separation, and span 58% of r²SCAN's value.", "r²SCAN_plain_faces": {"about": "r²SCAN relaxed the perfect crystal's slab, 14 Å thick or more and in its smallest repeat, at the flat cut on this plane that the potential found weakest. Where the grains' planes differ, it's the mean of their two slabs. The work to those faces is the work of that cleaving less the boundary's energy.", "work_of_cleaving_the_perfect_crystal_J_m2": 1.96, "work_of_separation_to_those_faces_J_m2": 1.68}, "r²SCAN_form": {"about": "A bond joins atoms within 3.52 Å. An atom is disturbed if its nearest shells, of twelve or more atoms, lie, as a root mean square, over a tenth of the shortest bond from their places in either grain. A hole's radius is the distance from its middle to the nearest nucleus. Counts are for one boundary.", "excess_volume_A3_per_A2": 0.25, "repeat_in_coincidence_cells": 1, "repeat's_area_A2": 47.2, "the_boundary's_plane_is": "no mirror or glide plane", "disturbed_atoms_per_nm2": 27.6, "net_bonds_missing_per_nm2": 17.0, "bonds_cut_in_separation_per_nm2": 44.5, "shortest_distances_A": {"bicrystal": {"Au–Au": 2.77}, "bulk": {"Au–Au": 2.92}}, "roomiest_hole's_radius_A": {"bicrystal": 2.21, "bulk": 2.06}}, "r²SCAN_sites": {"about": "The 12 most disturbed of the boundary's unlike sites, and then the bulk's.", "columns": ["element", "height_over_the_boundary_A", "in_each_repeat", "bonds", "shortest_bond_A", "mean_bond_A", "voronoi_volume_A3", "bader_charge_e"], "rows": [["Au", 0.61, 1, 11, 2.81, 2.94, 18.9, 0.0], ["Au", 1.75, 1, 11, 2.81, 2.94, 18.8, 0.0], ["Au", 0.65, 1, 10, 2.77, 2.84, 17.8, -0.03], ["Au", -0.4, 1, 11, 2.81, 2.86, 17.3, -0.02], ["Au", -0.61, 1, 11, 2.85, 2.97, 19.5, 0.01], ["Au", -0.67, 1, 11, 2.79, 2.89, 17.9, 0.0], ["Au", -1.76, 1, 11, 2.77, 2.9, 18.0, 0.0], ["Au", -1.76, 1, 11, 2.86, 2.95, 19.3, 0.01], ["Au", 1.74, 1, 11, 2.8, 2.88, 17.6, -0.01], ["Au", -1.39, 1, 11, 2.79, 2.89, 17.7, -0.02], ["Au", 1.17, 1, 10, 2.81, 2.9, 19.1, 0.0], ["Au", -2.4, 1, 11, 2.81, 2.91, 18.1, -0.01], ["Au", "bulk", null, 12, 2.92, 2.92, 17.5, 0.0]]}, "r²SCAN_other_forms": [{"repeat_in_coincidence_cells": 1, "boundary_energy_J_m2": 0.282, "excess_volume_A3_per_A2": 0.26}, {"repeat_in_coincidence_cells": 1, "boundary_energy_J_m2": 0.333, "excess_volume_A3_per_A2": 0.29}], "r²SCAN_structure": {"about": "The relaxed bicrystal, in Cartesian Å. One boundary lies at z = 13.45, and the other at about 0.", "cell": [[2.916, 0.0, 0.0], [1.458, 16.172, 0.0], [-1.427, -3.99, 26.909]], "atoms": ["Au 3.63 11.32 0.45", "Au 0.72 6.27 0.66", "Au 2.18 8.74 0.73", "Au 2.18 3.94 1.45", "Au 3.64 15.02 1.81", "Au 0.72 1.33 1.82", "Au 2.18 12.65 2.46", "Au 3.64 10.01 2.94", "Au 2.18 7.48 3.21", "Au 0.72 5.06 3.61", "Au 2.18 2.54 4.02", "Au 0.73 0.04 4.31", "Au 3.64 13.77 4.64", "Au 2.18 11.26 5.08", "Au 0.73 8.73 5.47", "Au 2.19 6.23 5.83", "Au 0.73 3.73 6.24", "Au 2.19 1.24 6.60", "Au 2.19 14.93 6.91", "Au 3.65 12.44 7.27", "Au 2.19 9.95 7.68", "Au 0.73 7.44 8.04", "Au 2.19 4.91 8.43", "Au 0.73 2.40 8.87", "Au 2.19 -0.04 9.20", "Au 2.19 13.63 9.49", "Au 0.73 11.11 9.90", "Au 2.19 8.69 10.30", "Au 0.73 6.16 10.57", "Au 2.20 3.52 11.05", "Au 2.19 -1.33 11.69", "Au 0.74 1.15 11.70", "Au 2.20 12.23 12.06", "Au 2.20 7.43 12.78", "Au 0.74 9.90 12.85", "Au 0.74 4.86 13.06", "Au 2.20 0.27 14.07", "Au 0.74 13.46 14.10", "Au 2.20 3.02 14.63", "Au 2.20 6.00 15.19", "Au 2.20 8.94 15.20", "Au 2.20 11.70 15.75", "Au 0.74 -1.43 16.13", "Au 0.74 1.38 16.43", "Au 0.74 4.25 16.94", "Au 0.74 7.26 17.25", "Au 0.74 10.07 17.56", "Au 0.74 13.00 17.96", "Au -0.72 -0.28 18.35", "Au 2.20 2.55 18.74", "Au 2.20 5.50 19.11", "Au 2.20 8.41 19.47", "Au 2.20 11.30 19.80", "Au 0.74 -2.00 20.21", "Au 0.74 0.88 20.62", "Au 0.75 3.77 20.95", "Au 0.74 6.68 21.31", "Au 0.75 9.63 21.68", "Au 0.75 12.47 22.07", "Au -0.71 -0.82 22.46", "Au -0.71 2.11 22.86", "Au 2.21 4.92 23.17", "Au 2.20 7.94 23.48", "Au 2.21 10.80 23.99", "Au 0.75 -2.56 24.29", "Au 0.75 0.48 24.67", "Au 0.75 3.24 25.22", "Au 0.75 6.18 25.23", "Au 0.75 9.16 25.79", "Au -0.71 -1.28 26.32", "Au 0.75 11.92 26.35"]}, "notes_on_the_results": {"doubts": ["With all its atoms free, the cleaved cell's thin grains or its second boundary changed, and r²SCAN's work of separation was 1.54 J/m². So the half of it around that boundary was held, which can leave the work a few per cent high.", "On the final mesh the cleaved cell has a force of 0.3 eV/Å left, counting its held atoms."]}, "run_times": ["search for the boundary's low forms, on the learned potential NEP89 (in LAMMPS) and the learned potential PET-MAD, 2 runs: 267 to 424 s each on 16 vCPUs (AMD EPYC).", "r²SCAN relaxation of the bulk, in our DFT code (1 atoms): 11 s on 16 vCPUs (AMD EPYC).", "r²SCAN relaxation of one form of the boundary, with single points of it and of the perfect crystal, in our DFT code, 3 runs (70 to 71 atoms): 259 to 492 s each on 16 vCPUs (AMD EPYC, AMD EPYC 9R45, Intel Xeon 6975P-C).", "r²SCAN single points of the bicrystal and the perfect crystal, in our DFT code, 3 runs (70 to 71 atoms): 1,152 to 1,840 s each on 16 vCPUs (Intel Xeon).", "search for the weakest cut, on the learned potential PET-MAD, 2 runs (71 atoms): 68 to 75 s each on 16 vCPUs (AMD EPYC, Intel Xeon).", "r²SCAN relaxation and single point of the cleaved cell, in our DFT code, 4 runs (38 to 71 atoms): 544 to 3,008 s each on 16 vCPUs (AMD EPYC, Intel Xeon).", "r²SCAN relaxation and single point of the cleaved cell, in our DFT code, 2 runs (71 atoms): 52 to 53 s each on one H100.", "PBEsol relaxation of the bulk, in our DFT code (1 atoms): 11 s on 16 vCPUs (AMD EPYC).", "PBEsol single points of the bicrystal and the perfect crystal, in our DFT code (71 atoms): 642 s on 16 vCPUs (AMD EPYC).", "PBEsol single point of the cleaved cell, in our DFT code (71 atoms): 783 s on 16 vCPUs (AMD EPYC).", "RPBE relaxation of the bulk, in our DFT code (1 atoms): 11 s on 16 vCPUs (AMD EPYC).", "RPBE single points of the bicrystal and the perfect crystal, in our DFT code (71 atoms): 728 s on 16 vCPUs (Intel Xeon).", "RPBE single point of the cleaved cell, in our DFT code (71 atoms): 850 s on 16 vCPUs (AMD EPYC).", "search for the perfect crystal's weakest flat cut, on the learned potential PET-MAD (38 atoms): 52 s on 8 vCPUs (AMD EPYC)."]}